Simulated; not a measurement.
{"formula": "La2O3", "space_group": "P-3m1", "property": "a dopant's or impurity's charge states, levels and formation energy", "of": {"defect": "interstitial B"}, "series": ["Guests between the atoms in La2O3 (P-3m1)", "B between the atoms in different crystals"], "results": {"r²SCAN": {"method": {"name": "r²SCAN supercell at one k-point, searched from several starting structures in PBEsol, corrected for its size, and set against HSE06's band edges, with the energies of the states that are stable or nearly so from a larger supercell of 120 atoms", "program": "VASP 6.6.1 for the supercells and the alignment of the band edges, and our DFT code for the host's permittivities, gap in HSE06 and competing phases, with our own scripts for the search, the relaxations and the size correction", "known_error": "As it's run here, against 10 measured levels of interstitials (all in Si or Ge), this method was 0.08 eV off on average, or 7% of the gap (18% at worst), where guessing mid-gap is 27% off. Any that it didn't find in the gap (2) count as at its edge. That passed our mark. The tests of the method as it's run here weren't blind: the calculation, and our rules for which values count, were refined after results on those cases had been seen, though nothing was fitted to them. Formation energies were checked only for 8 interstitial 3d metals in Si, and were 0.43 eV (16%) from measured ones on average, and mostly too low.", "formation_energies": "They are VASP's, all lowered by 0.12 eV, which is our DFT code's difference from it on single points at a charge of +3, each with its own elements. That is because VASP's PAW files here are lighter. At a charge of −1 the shifted energy still lies about 0.10 eV below our DFT code's."}, "values": {"host_band_gap_in_HSE06_eV": 5.28, "stable_charges": [3, -1, -3], "further_charges_may_be_stable": true, "transition_levels": [{"charges": "+3/-1", "above_valence_band_eV": 4.0, "below_conduction_band_eV": 1.28}, {"charges": "-1/-3", "above_valence_band_eV": 4.32, "below_conduction_band_eV": 0.97}], "formation_energy_with_fermi_level_at_valence_band_top_eV": {"+3": -8.1, "+1": 0.07, "0": 3.99, "-1": 7.91, "-2": 12.39, "-3": 16.54}, "formation_energy_with_fermi_level_in_mid_gap_eV": -0.18, "growth_for_these_energies": {"favours_the_defect": "most", "chemical_potentials_from_elements_at_0_K_eV": {"B": -0.4}, "in_equilibrium_with": ["solid LaB₆ from the Materials Project", "solid La₂₆O₂₇(BO₃)₈ from the Materials Project"]}, "unpaired_electrons": {"+3": 0, "-1": 2, "-3": 0}, "capture_of_a_carrier": {"charge_before": -1, "captures": "hole", "zero_phonon_line_eV": 3.91, "relaxation_energy_eV": 0.97, "mean_phonon_energy_meV": 76, "huang_rhys_factor": null, "classical_barrier_to_nonradiative_capture_eV": 2.23, "emission_peak_if_radiative_eV": 2.94, "emission_width_at_300_K_eV": 0.67}}, "bader_charges": {"method": "Bader's partition of r²SCAN's density in our DFT code, on VASP's structures and spins, in units of e. They are usually much smaller than formal charges.", "by_the_cell's_charge": {"+3": {"guest": 2.38, "nearest_neighbours": [{"element": "O", "count": 3, "mean_charge": -1.55, "in_the_perfect_crystal": -1.37}]}, "−1": {"guest": -0.11, "nearest_neighbours": [{"element": "O", "count": 1, "mean_charge": -1.6, "in_the_perfect_crystal": -1.44}]}, "−3": {"guest": -0.66, "nearest_neighbours": [{"element": "O", "count": 1, "mean_charge": -1.57, "in_the_perfect_crystal": -1.37}]}}}, "second_code": {"method": "Our DFT code repeated the stable states in r²SCAN as single points on VASP's structures and spins, with its own PAW files and its own energies of the elements. It then searched each for a lower electronic state, with the spin free and the atoms held. The structures, the band edges, any change in a larger supercell and any hydrogen-like estimate are taken from the first calculation, so those aren't checked.", "levels_above_valence_band": {"(+3/−1)": {"VASP_eV": 4.0, "dft_eV": 4.03, "difference_as_percent_of_the_gap": 0.5}, "(−1/−3)": {"VASP_eV": 4.32, "dft_eV": 4.29, "difference_as_percent_of_the_gap": -0.5}}, "formation_energy_from_the_elements_in_mid_gap": {"VASP_eV": -0.46, "dft_eV": -0.58, "difference_as_percent": -25.2}, "search_by_charge": {"+3": "It found no state more than 0.05 eV lower.", "−1": "It found no state more than 0.05 eV lower.", "−3": "It found no state more than 0.05 eV lower."}}}, "HSE06": {"method": {"name": "HSE06 supercell at one k-point, with the atoms relaxed from where r²SCAN left them after a search in PBEsol, and corrected for its size, with r²SCAN's changes of energy in a larger supercell of 120 atoms", "program": "Our DFT code, after the semilocal runs in VASP 6.6.1, with our own scripts for the search, the relaxations and the size correction", "known_error": "As it's run here, against 9 measured levels of interstitials (all in Si or Ge), this method was 0.13 eV off on average, or 12% of the gap (28% at worst), where guessing mid-gap is 26% off. Any that it didn't find in the gap (2) count as at its edge. That missed our pass mark, since it lacked over a fifth of the levels. It gave no value for 1 more. The tests of the method as it's run here weren't blind: the calculation, and our rules for which values count, were refined after results on those cases had been seen, though nothing was fitted to them."}, "values": {"host_band_gap_eV": 5.23, "stable_charges": [3, -1, -3], "further_charges_may_be_stable": true, "transition_levels": [{"charges": "+3/-1", "above_valence_band_eV": 4.07, "below_conduction_band_eV": 1.17}, {"charges": "-1/-3", "above_valence_band_eV": 4.31, "below_conduction_band_eV": 0.92}]}}, "DD-RSH-CAM": {"method": {"name": "DD-RSH-CAM supercell at one k-point, with the atoms relaxed from where r²SCAN left them after a search in PBEsol, and corrected for its size, with r²SCAN's changes of energy in a larger supercell of 120 atoms", "program": "Our DFT code, after the semilocal runs in VASP 6.6.1, with our own scripts for the search, the relaxations and the size correction", "known_error": "As it's run here, against 9 measured levels of interstitials (all in Si or Ge), this method was 0.23 eV off on average, or 20% of the gap (54% at worst), and mostly too high, where guessing mid-gap is 26% off. Any that it didn't find in the gap (2) count as at its edge. That missed our pass mark, since it lacked over a fifth of the levels. It gave no value for 1 more. The tests of the method as it's run here weren't blind: the calculation, and our rules for which values count, were refined after results on those cases had been seen, though nothing was fitted to them."}, "values": {"host_band_gap_eV": 6.23, "stable_charges": [3, -1, -3], "further_charges_may_be_stable": true, "transition_levels": [{"charges": "+3/-1", "above_valence_band_eV": 4.82, "below_conduction_band_eV": 1.41}, {"charges": "-1/-3", "above_valence_band_eV": 5.05, "below_conduction_band_eV": 1.18}]}}}, "agreement": "The functionals r²SCAN, HSE06 and DD-RSH-CAM agree that this defect can turn positive (a donor level) or negative (an acceptor level), and that it is stable at a charge of +3, −1 and −3. A level counts here however deep it is, and needn't dope the crystal. Further charges may be stable in each. Of the levels that can be compared, (+3/−1) differs most: r²SCAN, HSE06 and DD-RSH-CAM put it 76%, 78% and 77% of the way up their gaps, and differ by 2% of the gap. These results aren't independent: the hybrids start from r²SCAN's structures and spins, or from each other's, and try no other charge, and r²SCAN takes HSE06's band edges.", "formation_energy_from_the_elements_in_mid_gap": {"about": "The guest comes from its element at 0 K, and any atom that it replaces returns to its own, so no compound limits their chemical potentials. The Fermi level is in the middle of HSE06's gap, and each method has its own lowest charge there. The elements have r²SCAN's structures and magnetic orders in each method, but for weak moments and moves worth under 0.05 eV, and any change that r²SCAN found in a larger supercell is added in each. Unless it's noted otherwise, the r²SCAN and rev-vdW-DF2 values are VASP's, shifted by our DFT code's difference from it on single points in r²SCAN. The HSE06 value comes from the same code and supercells as its levels, with no dispersion forces. The rev-vdW-DF2 value comes from single points in VASP on r²SCAN's structures and spins, at each charge within 0.5 eV of the lowest in r²SCAN. HSE06's and rev-vdW-DF2's formation energies haven't been checked against measurements.", "r²SCAN": {"program": "VASP, shifted towards our DFT code", "charge": 3, "energy_eV": -0.58}, "HSE06": {"program": "our DFT code", "charge": 3, "energy_eV": -0.83, "by_charge_with_fermi_level_at_valence_band_top_eV": {"+3": -8.68, "−1": 7.59, "−3": 16.21}}, "rev-vdW-DF2": {"program": "VASP, shifted towards our DFT code", "charge": 3, "energy_eV": -0.05}, "agreement": {"on_the_sign": "too near zero to tell", "spread_eV": 0.78, "spread_as_percent_of_the_mean_size": 160}}, "explaining_quantities": {"about": "These are for the first supercell, and the charges that came out stable, except those whose energy is only an estimate. Each functional relaxes from the last one's structure, and stops once it's predicted to gain under 8 meV more (16 in r²SCAN, after its first step), so distances may be a few hundredths of an Å off its own minimum, or still the last one's. One k-point can split bonds that should be equal, by as much as 6% for a soft centre in a narrow gap, and so a splitting of that size doesn't show a real distortion. A guest's move off its site may be false too. Orbitals are Kohn–Sham ones at the supercell's one k-point, which misses the band edges, and count from that functional's own valence-band top with no correction for the cell's charge, so they aren't transition levels. The nearest atoms needn't all be bonded.", "host_band_edges_on_r²SCAN's_structure_with_the_mean_potentials_aligned": {"r²SCAN": {"valence_band_top_eV": 0.0, "conduction_band_bottom_eV": 4.24}, "HSE06": {"valence_band_top_eV": -0.69, "conduction_band_bottom_eV": 4.59}}, "host_static_permittivity_in_r²SCAN_principal_values": [26.0, 26.0, 26.7], "r²SCAN": {"moments_and_shares": "within VASP's atomic spheres", "by_charge": {"+3": {"nearest_atoms_Å": {"O": [1.38, 1.39, 1.39], "La": [2.65]}, "largest_move_of_a_host_atom_Å": 0.88, "the_cell's_moment_μB": 0, "highest_filled_orbital": {"eV": -0.09, "percent_on_the_guest": 0}, "lowest_empty_orbital": {"eV": 4.2, "percent_on_the_guest": 1}}, "-1": {"nearest_atoms_Å": {"O": [1.36], "La": [2.7, 2.71, 2.75]}, "largest_move_of_a_host_atom_Å": 1.19, "the_cell's_moment_μB": 2, "moment_on_the_guest_μB": 0.41, "highest_filled_orbital": {"eV": 2.86, "percent_on_the_guest": 30}, "lowest_empty_orbital": {"eV": 4.0, "percent_on_the_guest": 20}}, "-3": {"nearest_atoms_Å": {"O": [1.42], "La": [2.35, 2.47, 2.47]}, "largest_move_of_a_host_atom_Å": 1.34, "the_cell's_moment_μB": 0, "highest_filled_orbital": {"eV": 2.9, "percent_on_the_guest": 25}, "lowest_empty_orbital": {"eV": 4.5, "percent_on_the_guest": 1}}}}, "HSE06": {"moments_and_shares": "Hirshfeld's and Voronoi's, in our DFT code", "by_charge": {"+3": {"nearest_atoms_Å": {"O": [1.38, 1.38, 1.38], "La": [2.63]}, "largest_move_of_a_host_atom_Å": 0.89, "the_cell's_moment_μB": 0, "highest_filled_orbital": {"eV": -0.1, "percent_on_the_guest": 0}, "lowest_empty_orbital": {"eV": 5.26, "percent_on_the_guest": 1}}, "-1": {"nearest_atoms_Å": {"O": [1.36], "La": [2.71, 2.72, 2.76]}, "largest_move_of_a_host_atom_Å": 1.2, "the_cell's_moment_μB": 2, "moment_on_the_guest_μB": 0.66, "highest_filled_orbital": {"eV": 3.24, "percent_on_the_guest": 45}, "lowest_empty_orbital": {"eV": 4.99, "percent_on_the_guest": 33}}, "-3": {"nearest_atoms_Å": {"O": [1.42], "La": [2.35, 2.46, 2.46]}, "largest_move_of_a_host_atom_Å": 1.36, "the_cell's_moment_μB": 0, "highest_filled_orbital": {"eV": 3.3, "percent_on_the_guest": 39}, "lowest_empty_orbital": {"eV": 5.56, "percent_on_the_guest": 2}}}}, "DD-RSH-CAM": {"moments_and_shares": "Hirshfeld's and Voronoi's, in our DFT code", "by_charge": {"+3": {"nearest_atoms_Å": {"O": [1.36, 1.37, 1.37], "La": [2.64]}, "largest_move_of_a_host_atom_Å": 0.91, "the_cell's_moment_μB": 0, "highest_filled_orbital": {"eV": -0.12, "percent_on_the_guest": 0}, "lowest_empty_orbital": {"eV": 6.29, "percent_on_the_guest": 1}}, "-1": {"nearest_atoms_Å": {"O": [1.36], "La": [2.72, 2.73, 2.77]}, "largest_move_of_a_host_atom_Å": 1.21, "the_cell's_moment_μB": 2, "moment_on_the_guest_μB": 0.68, "highest_filled_orbital": {"eV": 3.56, "percent_on_the_guest": 47}, "lowest_empty_orbital": {"eV": 6.06, "percent_on_the_guest": 32}}, "-3": {"nearest_atoms_Å": {"O": [1.41], "La": [2.34, 2.47, 2.47]}, "largest_move_of_a_host_atom_Å": 1.36, "the_cell's_moment_μB": 0, "highest_filled_orbital": {"eV": 3.67, "percent_on_the_guest": 39}, "lowest_empty_orbital": {"eV": 6.6, "percent_on_the_guest": 1}}}}}, "structure": {"host": {"relaxed_in": "r²SCAN", "relaxed_by": "our DFT code", "cell": {"a": 3.935, "c": 6.127}, "sites": [["La", "2d", "1/3", "2/3", 0.2462], ["O", "1a", 0, 0, 0], ["O", "2d", "1/3", "2/3", 0.6461]], "starting_structure": "a calculated one from the Materials Project"}, "defect_in_r²SCAN": {"supercell_vectors_Å": [[7.871, 0.0, -6.127], [-3.935, 6.816, -6.127], [3.935, 6.816, 6.127]], "the_16_nearest_atoms_from_the_guest_by_charge_Å": {"+3": [["O", 0.35, 1.18, -0.63], ["O", -0.75, -0.99, -0.62], ["O", 0.51, -0.25, 1.27], ["La", 0.83, -0.44, -2.48], ["La", -1.45, -1.59, 1.86], ["La", 0.74, 2.13, 1.8], ["O", 2.43, -1.39, -0.99], ["O", -3.16, -0.44, 0.74], ["La", 2.56, -1.55, 1.44], ["O", -1.2, 3.13, 0.9], ["O", -1.52, 0.84, 3.09], ["O", -1.32, 0.76, -3.25], ["La", -3.16, -0.32, -1.69], ["La", -1.27, 3.04, -1.6], ["O", -3.19, 1.89, -0.94], ["O", 2.49, 3.04, 0.66]], "-1": [["O", 0.05, 1.32, -0.34], ["La", -1.97, -1.04, 1.53], ["La", 2.0, -1.03, 1.51], ["La", 0.02, -2.19, -1.67], ["La", -1.96, 1.3, -1.7], ["La", 2.02, 1.3, -1.71], ["La", 0.0, 2.52, 1.62], ["O", 0.02, -2.18, 2.19], ["O", -1.97, 1.28, 2.16], ["O", 1.99, 1.3, 2.14], ["O", -1.93, -0.99, -2.36], ["O", 1.98, -0.99, -2.37], ["O", 0.03, 2.5, -2.53], ["O", -1.91, -3.27, -0.05], ["O", 1.99, -3.25, -0.14], ["O", -3.92, 0.1, -0.14]], "-3": [["O", -0.01, 0.01, -1.42], ["La", 0.0, 0.0, 2.35], ["La", 2.01, 1.25, -0.7], ["La", 0.07, -2.37, -0.7], ["La", -2.09, 1.12, -0.69], ["O", 0.03, -2.44, 1.86], ["O", -2.13, 1.18, 1.86], ["O", 2.09, 1.24, 1.89], ["O", 2.26, -1.4, -2.35], ["O", -2.35, -1.27, -2.35], ["O", 0.08, 2.67, -2.35], ["La", 0.0, 0.0, -3.71], ["O", 3.98, 0.09, -0.15], ["O", -2.07, 3.41, -0.14], ["O", -1.92, -3.5, -0.15], ["O", 1.98, 3.51, -0.02]]}}}, "notes": {"on all the methods": ["Charges from +3 to −3 were calculated, in a supercell of 60 atoms whose images lie 10.0 Å apart. There, at one mean-value k-point, away from Γ, VASP relaxed 138 defect structures with PBEsol, and then, with r²SCAN, the best at each charge that the defect held. A relaxation stops, often at its first step in the second functional, once it is predicted to gain under 4 meV more in the first or 8 meV in the second (16 after its first step), and that gain is counted. One that runs out of steps may have up to 50 meV left. The size correction (after Kumagai and Oba) uses a static permittivity of 26 to 27 by axis. Of the structures in PBEsol, 84 began from random places, at charges of +3, +2, +1, 0, −1, −2 and −3, and one of these came to no usable end. Where PBEsol left other forms near the best there, the lowest few were relaxed in r²SCAN too. Last, nine in PBEsol began from the best structure of a nearby charge. That stage, with its finds carried to nearby charges, lowered the first supercell's own state by 0.27 eV at +1, 0.16 eV at −1 and 0.64 eV at −3.", "Much of the conduction-band bottom lies on La, whose 4f levels r²SCAN misplaces, so the defect's levels are less sure than usual.", "Only its likeliest places and some random ones were calculated, so a lower one may have been missed.", "A guest that takes a host atom's site, and leaves that atom between the others, can count as this defect too, but the search often misses such forms. The values aren't compared with those of the two as separate defects, which may cost less.", "Only the nearest neighbours are listed, so longer bonds may be left out.", "Every value leaves out spin–orbit coupling, which in r²SCAN hardly changes the host's gap.", "The host was relaxed with its symmetry kept. On a coarser k-mesh that both codes took, VASP's gap with the supercell's PAW files differs from our DFT code's in HSE06 by +0.012 eV (+0.2%), and in DD-RSH-CAM by +0.013 eV (+0.2%).", "DD-RSH-CAM's share of exact exchange comes from the electronic permittivity in r²SCAN, and wasn't made self-consistent. Fitted to the screening in the random-phase approximation on r²SCAN's bands, its inverse range is 1.44 Å⁻¹.", "The search can still miss a lower structure. In 91 settled defects of a random sample, twelve further random starting structures at each charge that they held lowered the least energy at some Fermi level by over 0.1 eV in 11, in r²SCAN's first supercell. The median of those falls was 0.4 eV (17% of the gap), and the largest 1.9 eV. Counting unstable charges too, 27 of 424 states fell by over 0.1 eV. This record's values include no such further random structures.", "At a charge of +1 and −1, the stage with random starts replaced the search's earlier state, for a gain of under 0.5 eV. That earlier state didn't go on to any larger supercell or hybrid, where it could be the lower. ", "To scale any error here, 0.1 eV is 1.9% of this crystal's gap in HSE06. The tests and other runs of ours that the methods' notes cite mostly used earlier builds of the programs."], "on r²SCAN": ["Aligned by the mean electrostatic potential, HSE06's valence-band top lies 0.69 eV below r²SCAN's, and its conduction-band bottom 0.35 eV above r²SCAN's, whose gap is 4.24 eV with the supercell's settings. Unless it is said below, a deep level stays put while those edges move, so its depth changes by that edge's shift.", "With r²SCAN, VASP also relaxed the states that are stable or nearly so in a larger supercell, of 120 atoms whose images lie 13.6 Å apart, and corrected them likewise. That changed their energies by −0.02 eV at +3, +0.14 eV at +2, +0.12 eV at +1, +0.01 eV at 0, −0.07 eV at −1, −0.09 eV at −2 and −0.11 eV at −3. The results include those changes, while the structures and the relaxation that follows a capture are the first cell's. Any other charge takes the change of the nearest one that was repeated. Counting from the valence-band top, the first cell alone gave (+3/−1) at 4.02 eV; (−1/−3) at 4.34 eV.", "The level (+3/−1) takes more than one electron at once (negative U), and there the charge +2 lies 0.32 eV higher with its electron self-trapped (and its self-interaction taken out), +1 lies 0.16 eV higher and 0 lies 0.09 eV higher. The level (−1/−3) takes more than one electron at once (negative U), and there the charge −2 lies 0.16 eV higher.", "At a charge of +3, it has 3 O at 1.39 Å, and 2 O atoms have moved 0.8 to 0.9 Å towards it. At a charge of −1, with two unpaired electrons and 37% of the atoms' spin on one B, it has 1 O at 1.36 Å, and one O atom has moved 1.2 Å away from it. At a charge of −3, it has 1 O at 1.42 Å, and one O atom has moved 1.3 Å away from it.", "At a charge of +1 it or the atoms near it can rearrange, but the best such structure that was found misses being stable by 0.16 eV where it comes nearest: it has 2 O at 1.35 to 1.43 Å, and one O atom has moved 1.2 Å towards it.", "From its element at 0 K, whatever else that would form, it costs 0.40 eV less.", "At a charge of −1 the defect can capture a hole from the valence-band top, which frees 3.91 eV. The atoms then move, by 4.8 amu^½ Å in mass-weighted distance, and give 0.97 eV to phonons, so the emission peaks at 2.94 eV. Of that relaxation, 0.35 eV is the correction for the cell's size, mostly for the ions' polarisation beyond it. The motion and its forces are only those within the cell. By the forces that set off that motion, the phonons' mean energy is 76 meV. That makes the band 0.64 eV wide at half its height in the cold, and 0.67 eV at 300 K. The two states' parabolas cross 2.2 eV up, which is the classical barrier to capture without light. Any error in HSE06's gap passes into these energies. This capture is at the level (0/−1), 3.91 eV above the valence-band top and 1.37 eV below the conduction-band bottom. That isn't among the levels above, since the state at a charge of 0 misses being stable by 0.09 eV where it comes nearest. In that state, with one unpaired electron and 35% of the atoms' spin on one B, it has 1 O at 1.29 Å, and one O atom has moved 0.9 Å away from it. Stiff modes rule the phonons' mean energy, and far softer ones the atoms' motion, so that Huang–Rhys factor can't be trusted. The hole is taken from its band's edge, though by this method it first traps itself in this crystal, by 0.55 eV, which would lower the zero-phonon line by as much. In our tests of an earlier version of this method in GaN, emission peaks were 0.15 to 0.9 eV too low, or 4 to 26% of its gap.", "With the Fermi level at the valence-band top, the formation energy is −3.78 eV at a charge of +2. By these runs that charge is never stable.", "O₂ is taken as no richer than at 1000 K and 1 bar, and all else is at 0 K. With the Fermi level less than 2.70 eV above the valence-band top its energy is below zero, so it would form until it had pushed the Fermi level back.", "HSE06 often makes so wide a gap too narrow, by a few tenths of an eV or, in the widest, by over 2 eV, so levels may lie further from one edge or both than is given, and one just inside the true gap may be missed. The edges' error also passes into the formation energies of charged states, and of those with a shallow or localised carrier.", "The chemical potentials rest on energies at 0 K in r²SCAN, by our DFT code, of the elements, the host and any competing phases, each relaxed within its symmetry and searched for lower magnetic states in small cells. Those phases were picked from lists of known and predicted crystals by earlier calculations and learned potentials' estimates, so one may have been missed. Unmeasured cells that seem to be only the host with a little of the guest weren't counted.", "The potentials depend on a compound of which our lists have no measured structure. If it isn't really so stable, the defect would usually cost less."], "on HSE06": ["Our DFT code then relaxed the perfect cell and eight of the defect's structures in HSE06, on the same lattice. The perfect cell's atoms moved by up to 0.01 Å, which gained 0.01 eV, and the defect's structures were given the same moves beforehand. The valence-band top and the gap of 5.23 eV are HSE06's by our DFT code for the crystal's own cell, whose atoms were relaxed likewise, but on a k-mesh and with its symmetry kept. That narrowed the gap by 0.05 eV.", "At each structure's end our DFT code searched for a lower electronic state, with the net spin free. The atoms were held in that search, so it can miss a state that is lower only once they have moved. For the states that count it found none more than 0.03 eV lower.", "With r²SCAN, VASP also relaxed the states that are stable or nearly so in a larger supercell, of 120 atoms whose images lie 13.6 Å apart, and corrected them likewise. That changed their energies by −0.02 eV at +3, +0.14 eV at +2, +0.12 eV at +1, +0.01 eV at 0, −0.07 eV at −1, −0.09 eV at −2 and −0.11 eV at −3. HSE06 wasn't run in that cell, and its energies at those charges are given the same changes. Any other charge takes the change of the nearest one that was repeated.", "As the Fermi level rises through the gap, the defect's charge goes from +3 to −1, then −3. (+3/−1) lies 4.07 eV above the valence-band top and 1.17 eV below the conduction-band bottom. It takes more than one electron at once (negative U), and there the charge +2 lies 0.44 eV higher, +1 lies 0.05 eV higher and 0 lies 0.13 eV higher. (−1/−3) lies 4.31 eV above the valence-band top and 0.92 eV below the conduction-band bottom. It takes more than one electron at once (negative U), and there the charge −2 lies 0.17 eV higher.", "Counting from the valence-band top, the study from r²SCAN's energies, in HSE06's gap of 5.28 eV on r²SCAN's structure, has (+3/−1) at 4.00 eV; (−1/−3) at 4.32 eV.", "At a charge of +3, it has 3 O at 1.38 Å, and 2 O atoms have moved 0.8 to 0.9 Å towards it. At a charge of −1, with two unpaired electrons and 33% of the atoms' spin on one B, it has 1 O at 1.36 Å, and one O atom has moved 1.2 Å away from it. At a charge of −3, it has 1 O at 1.42 Å, and one O atom has moved 1.4 Å away from it.", "At a charge of +1 it can rearrange, but the best such structure that was found misses being stable by 0.05 eV where it comes nearest: it has 2 O at 1.35 to 1.43 Å, and one O atom has moved 1.2 Å towards it.", "The defect's own relaxation in HSE06 gained 0.03 eV at +3, 0.03 eV at +2, 0.03 eV at +1, 0.03 eV at 0, 0.02 eV at −1, 0.01 eV at −2 and 0.02 eV at −3.", "The following capture's numbers are only for information, and aren't settled, since one of its two states isn't counted as stable. At a charge of −1 the defect can capture a hole from the valence-band top, which frees 3.94 eV. The atoms then move, by 4.7 amu^½ Å in mass-weighted distance, and give 1.00 eV to phonons, so the emission peaks at 2.94 eV. Of that relaxation, 0.36 eV is the correction for the cell's size, mostly for the ions' polarisation beyond it. The motion and its forces are only those within the cell. By the forces that set off that motion, the phonons' mean energy is 83 meV, and so the Huang–Rhys factor is 12. That makes the band 0.68 eV wide at half its height in the cold, and 0.71 eV at 300 K. The two states' parabolas cross 2.1 eV up, which is the classical barrier to capture without light. Any error in HSE06's gap passes into these energies. This capture is at the level (0/−1), 3.94 eV above the valence-band top and 1.29 eV below the conduction-band bottom. That isn't among the levels above, since the state at a charge of 0 misses being stable by 0.13 eV where it comes nearest. In that state, with one unpaired electron and 33% of the atoms' spin on one B, it has 1 O at 1.29 Å, and one O atom has moved 0.9 Å away from it.", "HSE06 often makes so wide a gap too narrow, by a few tenths of an eV or, in the widest, by over 2 eV, so levels may lie further from one edge or both than is given, and one just inside the true gap may be missed."], "on DD-RSH-CAM": ["Our DFT code then relaxed the perfect cell and eight of the defect's structures in DD-RSH-CAM, on the same lattice. The perfect cell's atoms moved by up to 0.01 Å, which gained 0.03 eV, and the defect's structures were given the same moves beforehand. The valence-band top and the gap of 6.23 eV are DD-RSH-CAM's by our DFT code for the crystal's own cell, whose atoms were relaxed likewise, but on a k-mesh and with its symmetry kept. That narrowed the gap by 0.07 eV. DD-RSH-CAM's share of exact exchange falls from 100% at short range to 22% at long range, which is the inverse of the crystal's electronic permittivity, and is half way between at 0.3 Å.", "At each structure's end our DFT code searched for a lower electronic state, with the net spin free. The atoms were held in that search, so it can miss a state that is lower only once they have moved. For the states that count it found none more than 0.03 eV lower.", "With r²SCAN, VASP also relaxed the states that are stable or nearly so in a larger supercell, of 120 atoms whose images lie 13.6 Å apart, and corrected them likewise. That changed their energies by −0.02 eV at +3, +0.14 eV at +2, +0.12 eV at +1, +0.01 eV at 0, −0.07 eV at −1, −0.09 eV at −2 and −0.11 eV at −3. DD-RSH-CAM wasn't run in that cell, and its energies at those charges are given the same changes. Any other charge takes the change of the nearest one that was repeated.", "As the Fermi level rises through the gap, the defect's charge goes from +3 to −1, then −3. (+3/−1) lies 4.82 eV above the valence-band top and 1.41 eV below the conduction-band bottom. It takes more than one electron at once (negative U), and there the charge +2 lies 0.38 eV higher, +1 lies 0.05 eV higher and 0 lies 0.17 eV higher. (−1/−3) lies 5.05 eV above the valence-band top and 1.18 eV below the conduction-band bottom. It takes more than one electron at once (negative U), and there the charge −2 lies 0.17 eV higher.", "Counting from the valence-band top, the study from r²SCAN's energies, in HSE06's gap of 5.3 eV, has (+3/−1) at 4.00 eV; (−1/−3) at 4.32 eV. That puts (+3/−1) 1.28 eV and (−1/−3) 0.97 eV below HSE06's conduction-band bottom.", "At a charge of +3, it has 3 O at 1.37 Å, and 2 O atoms have moved 0.8 to 0.9 Å towards it. At a charge of −1, with two unpaired electrons and 34% of the atoms' spin on one B, it has 1 O at 1.36 Å, and one O atom has moved 1.2 Å away from it. At a charge of −3, it has 1 O at 1.41 Å, and one O atom has moved 1.4 Å away from it.", "At a charge of +1 it can rearrange, but the best such structure that was found misses being stable by 0.05 eV where it comes nearest: it has 2 O at 1.34 to 1.42 Å, and one O atom has moved 1.3 Å towards it.", "The defect's own relaxation in DD-RSH-CAM gained 0.07 eV at +3, 0.08 eV at +2, 0.06 eV at +1, 0.04 eV at 0, 0.03 eV at −1, 0.02 eV at −2 and 0.05 eV at −3.", "The following capture's numbers are only for information, and aren't settled, since one of its two states isn't counted as stable. At a charge of −1 the defect can capture a hole from the valence-band top, which frees 4.65 eV. The atoms then move, by 4.5 amu^½ Å in mass-weighted distance, and give 1.05 eV to phonons, so the emission peaks at 3.60 eV. Of that relaxation, 0.37 eV is the correction for the cell's size, mostly for the ions' polarisation beyond it. The motion and its forces are only those within the cell. By the forces that set off that motion, the phonons' mean energy is 90 meV, and so the Huang–Rhys factor is 12. That makes the band 0.73 eV wide at half its height in the cold, and 0.75 eV at 300 K. The two states' parabolas cross 3.1 eV up, which is the classical barrier to capture without light. Any error in DD-RSH-CAM's gap passes into these energies. This capture is at the level (0/−1), 4.65 eV above the valence-band top and 1.58 eV below the conduction-band bottom. That isn't among the levels above, since the state at a charge of 0 misses being stable by 0.17 eV where it comes nearest. In that state, with one unpaired electron and 34% of the atoms' spin on one B, it has 1 O at 1.28 Å, and one O atom has moved 0.9 Å away from it.", "In our tests on oxides of Zn, Cd or main-group metals, DD-RSH-CAM's gap was usually wider than the measured one, in nine of them by 0.7 eV on average. So this gap may be too wide, and levels may lie nearer one edge or both than is given."]}, "run_times": ["HSE06 single point, with a search for lower states, in our DFT code (60 atoms): 14 s on one H200.", "HSE06 relaxation, with a search for lower states, in our DFT code (60 atoms): 13 s on one H200.", "HSE06 band edges of the host in our DFT code (5 atoms): 12 s on 16 vCPUs (AMD EPYC).", "HSE06 relaxation of the host's own cell in our DFT code (5 atoms): 23 s on 8 vCPUs (AMD EPYC).", "HSE06 band edges of the host in our DFT code (5 atoms): 26 s on 8 vCPUs (AMD EPYC).", "HSE06 relaxation, with a search for lower states, in our DFT code, 9 runs (61 atoms): 909 to 2,407 s each on 8 vCPUs (AMD EPYC, Intel Xeon).", "DD-RSH-CAM single point, with a search for lower states, in our DFT code (60 atoms): 18 s on one H200.", "DD-RSH-CAM relaxation, with a search for lower states, in our DFT code (60 atoms): 15 s on one H200.", "DD-RSH-CAM band edges of the host in our DFT code (5 atoms): 14 s on 16 vCPUs (AMD EPYC).", "DD-RSH-CAM relaxation of the host's own cell in our DFT code (5 atoms): 40 s on 8 vCPUs (Intel Xeon).", "DD-RSH-CAM band edges of the host in our DFT code (5 atoms): 98 s on 8 vCPUs (Intel Xeon).", "DD-RSH-CAM relaxation, with a search for lower states, in our DFT code, 9 runs (61 atoms): 1,351 to 3,735 s each on 8 vCPUs (AMD EPYC, Intel Xeon).", "HSE06 single point, with a search for lower states, in our DFT code (61 atoms): 768 s on 8 vCPUs (Intel Xeon).", "DD-RSH-CAM single point, with a search for lower states, in our DFT code (61 atoms): 1,292 s on 8 vCPUs (Intel Xeon).", "HSE06 single point of a reference in our DFT code (12 atoms): 20 s on 8 vCPUs (AMD EPYC).", "r²SCAN single point, with a search for lower states, in our DFT code, 4 runs (60 to 61 atoms): 83 to 161 s each on 8 vCPUs (Intel Xeon).", "r²SCAN single point of a reference in our DFT code (12 atoms): 4 s on 8 vCPUs (AMD EPYC)."]}